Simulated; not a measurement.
{"formula": "Au5ZnGa", "space_group": "Cmcm", "property": "Mössbauer parameters", "of": {"nucleus": "197Au"}, "method": {"name": "r²SCAN", "program": "dft", "known_error": "Those of linear gold(I) were 11 to 38% too small, and those of square-planar gold(III) up to 1.9 mm/s off, most of all where the measured one is near zero."}, "notes": ["Spin–orbit coupling is left out, which can move the gradients at and beside Au. In our tests it moved some heavy elements' by next to nothing, and Bi's in Bi₂Se₃ by over half.", "Where the asymmetry is near 1, the signs and Vzz's axis say little."], "caution": "Some of these results are doubtful; see the notes after them.", "structure": {"cell": {"a": 7.464, "b": 5.947, "c": 10.927}, "sites": [["Au", "4c", 0, 0.0334, 0.25], ["Au", "16h", 0.1946, 0.3613, 0.1082], ["Zn", "4a", 0, 0, 0], ["Ga", "4c", 0, 0.6175, 0.25]], "relaxed_in": "r²SCAN", "starting_structure": "a calculated one from the Alexandria database"}, "values": {"sites": {"Au1": {"isomer_shift_mm_per_s": null, "quadrupole_splitting_mm_per_s": 0.25, "Vzz_1e21_V_per_m2": 2.39, "asymmetry": 0.01, "Vzz_axis": "along a"}, "Au2": {"isomer_shift_mm_per_s": null, "quadrupole_splitting_mm_per_s": 0.91, "Vzz_1e21_V_per_m2": 7.49, "asymmetry": 0.97, "Vzz_axis": "at 55° to its shortest bond (to Ga)"}}}, "ground_state": {"method": "r²SCAN", "program": "dft", "energy_above_hull_meV_per_atom": 23, "magnetic_order": "none"}, "notes_on_the_results": {"notes": ["The parameters are for atoms at rest. Velocities are for the γ ray of 77.3 keV. The splitting has the sign of eQVzz, for the ground level's tabulated quadrupole moment Q of +547 mb (Stone, IAEA, INDC(NDS)-0833, 2021). A site's number counts its element's sites in the structure's order.", "At Au1 the isomer shift comes out as +0.81 mm/s.", "At Au1, a coarser mesh of k-points changes the quadrupole splitting by 0.03 mm/s.", "At Au2 the isomer shift comes out as +0.79 mm/s.", "By Löwdin's projections in the DFT code, Au1's d orbitals hold 9.71 electrons, and dxy + dx²−y² − (dxz + dyz)/2 − dz² is −0.06, with z along the axis of Vzz; Au2's d orbitals hold 9.73 electrons, and dxy + dx²−y² − (dxz + dyz)/2 − dz² is 0.00, with z along the axis of Vzz. These counts move charge from anions to cations, so they compare only between sites with like neighbours, and to about 0.03 electron. A positive imbalance makes Vzz more positive, but uneven p orbitals, which aren't counted, often outweigh it.", "The isomer shift is against a source in Pt, from the density at the nucleus by a straight line that is fitted to the measured shifts of 12 sites. It misses those by nearly a fifth of their range, so the shift isn't given as a value."]}, "run_times": {"this_property": ["r²SCAN single point with electric field gradients (14 atoms, 768 k-points): 88 s on 4 vCPUs (Intel Xeon).", "r²SCAN single point with electric field gradients on a coarser k-mesh as a check (14 atoms, 432 k-points): 1.9 min on 4 vCPUs (Intel Xeon).", "r²SCAN single point (14 atoms, 432 k-points): 25 s on 16 vCPUs (AMD EPYC).", "Together these used 20 vCPU-minutes."]}}